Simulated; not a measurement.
{"formula": "RbEuBeF6", "space_group": "P2_1/m", "property": "magnetic ground state among collinear orders", "method": {"name": "r²SCAN", "program": "dft", "known_error": "On compounds whose moments are Eu's in our tests, it told rightly whether a magnet has a net moment or is an antiferromagnet in 40 of 65, gave a net moment to 25 of the 51 antiferromagnets, and gave moments to all 6 that have no magnetic order. Its competing phases and elements may have used any of our builds. Put on one zero, their energies agreed within 0.13 meV per atom in nine of ten, but about one magnetic run in fifty ended in another state."}, "notes": ["The moments are spins alone, and a site's is that within a sphere whose radius is about 0.4 of its atom's shortest bond.", "r²SCAN puts Eu's filled 4f levels too high, which narrows the gap of a compound of divalent Eu or closes it, and its volume can be 5% too small. It also binds trivalent Eu too weakly, by about 0.6 eV for each Eu atom beyond its usual error, in our test against measurement.", "Beside the open 4f shell of trivalent Ce, Eu or Yb, the gap in r²SCAN usually opens at the 4f levels, and was 4 to 8 times too narrow in our tests on five oxides."], "caution": "Some of these results are doubtful; see the notes after them.", "values": {"magnetic_order": "antiferromagnetic", "kind_of_order_is_decided_in_this_method": false, "net_moment_μB_per_formula_unit": 0.0, "site_moments_μB": {"Eu": [5.9, -5.9]}, "list_of_orders": [{"order": "spins opposed in all of the Eu–Eu pairs at 3.85 Å, none at 6.11 Å, none at 6.12 Å and all at 7.25 Å", "energy_meV_per_magnetic_atom": -0.5}, {"order": "spins opposed in all of the Eu–Eu pairs at 3.85 Å, all at 6.11 Å, none at 6.12 Å and all at 7.25 Å", "energy_meV_per_magnetic_atom": -0.5}, {"order": "spins opposed in all of the Eu–Eu pairs at 3.85 Å, none at 6.11 Å, all at 6.12 Å and none at 7.25 Å", "energy_meV_per_magnetic_atom": -0.5}, {"order": "the ground state's order (spins opposed in all of the Eu–Eu pairs at 3.85 Å, all at 6.11 Å, all at 6.12 Å and none at 7.25 Å)", "energy_meV_per_magnetic_atom": -0.5}, {"order": "parallel spins", "energy_meV_per_magnetic_atom": 0}]}, "structure": {"cell": {"a": 6.481, "b": 5.94, "c": 7.253, "beta": 113.29}, "sites": [["Rb", "2e", 0.0807, 0.25, 0.218], ["Eu", "2e", 0.3898, 0.25, 0.8191], ["Be", "2e", 0.7683, 0.25, 0.5349], ["F", "2e", 0.5644, 0.25, 0.5926], ["F", "2e", 0.9883, 0.25, 0.7286], ["F", "4f", 0.2351, 0.5395, 0.593], ["F", "4f", 0.3185, 0.5021, 0.0306]], "relaxed_in": "r²SCAN", "starting_structure": "a guess, made by putting other elements into another crystal's structure, and relaxing or resizing it with learned potentials"}, "ground_state": {"method": "r²SCAN", "program": "dft", "energy_above_hull_meV_per_atom": 0}, "notes_on_the_results": {"notes": ["By their coarse meshes of k-points, the list's energies can be several meV off.", "The lowest orders that were compared lie within 1 meV per magnetic atom of each other, so in this method the crystal would order only below about 10 K, if at all, unless other pairs of spins couple more strongly.", "Its Eu has a moment of about 6 μB, which marks it as trivalent, or nearly so. The real trivalent ion has no moment in its ground state, since its orbital moment, which is left out here, cancels its spin. r²SCAN also puts its one empty majority-spin 4f level at or just above the Fermi level, which closes any real gap or makes it far too narrow.", "The magnetic order is undecided, since the lowest states are too close to rank with confidence. One of them has a net moment of 6.0 μB per formula unit, and the values are for another. Spins are opposed in all of the Eu–Eu pairs at 3.85 Å. The spins form alternating (010) layers, 3.0 Å apart.", "This is the lowest state found from 12 collinear starts. The list's distances and energies, per Eu, are from rougher runs with fewer k-points, on the structure relaxed from parallel spins. With the full k-points, and relaxed only where that promised a gain, this state lies 0.5 meV per Eu below parallel spins. Relaxing this order promised next to no gain, so its structure is the one to which the parallel start relaxed. The gap depends on the order: in r²SCAN and on the same k-points, another state, with a net moment of 6.0 μB per formula unit, has a gap that is 0.06 eV narrower. The list leaves out further states, from −0.2 up."]}}